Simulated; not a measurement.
{"formula": "Hf2IrGa", "space_group": "P2_1/m", "property": "Mössbauer parameters", "of": {"nucleus": "193Ir"}, "method": {"name": "r²SCAN", "program": "dft", "known_error": "These runs use's own PAW data, which differ from the ground state's."}, "notes": ["Spin–orbit coupling is left out, which can move the gradients at and beside Hf and Ir. In our tests it moved some heavy elements' by next to nothing, and Bi's in Bi₂Se₃ by over half."], "structure": {"cell": {"a": 5.433, "b": 4.225, "c": 6.901, "beta": 110.45}, "sites": [["Hf", "2e", 0.1936, 0.25, 0.4349], ["Hf", "2e", 0.2348, 0.25, 0.9165], ["Ir", "2e", 0.6524, 0.25, 0.2936], ["Ga", "2e", 0.6828, 0.25, 0.7838]], "relaxed_in": "r²SCAN", "starting_structure": "a calculated one from the Alexandria database"}, "values": {"sites": {"Ir": {"isomer_shift_mm_per_s": 2.05, "quadrupole_splitting_mm_per_s": 3.57, "Vzz_1e21_V_per_m2": 23.0, "asymmetry": 0.23, "Vzz_axis": "along c"}}}, "ground_state": {"method": "r²SCAN", "program": "dft", "energy_above_hull_meV_per_atom": 4, "magnetic_order": "none"}, "notes_on_the_results": {"notes": ["The parameters are for atoms at rest. Velocities are for the γ ray of 73 keV. The splitting has the sign of eQVzz, for the ground level's tabulated quadrupole moment Q of +751 mb (Stone, IAEA, INDC(NDS)-0833, 2021).", "By Löwdin's projections in the DFT code, Ir's d orbitals hold 7.88 electrons, and dxy + dx²−y² − (dxz + dyz)/2 − dz² is −0.05, with z along the axis of Vzz. These counts move charge from anions to cations, so they compare only between sites with like neighbours, and to about 0.03 electron. A positive imbalance makes Vzz more positive, but uneven p orbitals, which aren't counted, often outweigh it.", "The isomer shift is against Ir metal, from the density at the nucleus by a straight line that is fitted to the measured shifts of 7 sites. So few sites make the known error itself unsure, and five of them are complex ions, which we calculated in salts of our own choice."]}, "run_times": {"this_property": ["r²SCAN single point with electric field gradients (8 atoms, 2,640 k-points): 84 s on 16 vCPUs (Intel Xeon).", "r²SCAN single point with electric field gradients on a coarser k-mesh as a check (8 atoms, 1,260 k-points): 3.3 min on 4 vCPUs (Intel Xeon).", "r²SCAN single point (8 atoms, 560 k-points): 22 s on 16 vCPUs (AMD EPYC).", "Together these used 41 vCPU-minutes."]}}